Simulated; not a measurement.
{"formula": "C13H17N3OS", "space_group": "P-1", "property": "band gap", "method": {"name": "HSE06, without phonons or spin–orbit coupling, but for the values that name the coupling", "program": "dft", "known_error": "In our tests on crystals of molecules or rare-gas atoms, HSE06's gap was 2 to 4.6 eV narrower than our G₀W₀'s and 3.8 narrower than one measured band gap, though 0.3 above one edge of absorption."}, "notes": ["Coordinates of k are in the reciprocal axes of the conventional cell."], "values": {"band_gap_eV": 4.2, "gap_type": "direct", "valence_top_at": "zone-boundary point k = (0.5, 0.5, 0.5)", "conduction_bottom_at": "zone-boundary point k = (0.5, 0.5, 0.5)", "least_direct_gap_eV": 4.2, "band_gap_with_spin_orbit_eV": 4.2}, "structure": {"cell": {"a": 6.242, "b": 9.465, "c": 11.18, "alpha": 77.31, "beta": 85.37, "gamma": 76.37}, "sites": [["C", "2i", 0.018, 0.2526, 0.4197], ["C", "2i", 0.0324, 0.1638, 0.5501], ["C", "2i", 0.1084, 0.9352, 0.8513], ["C", "2i", 0.2096, 0.3777, 0.2541], ["C", "2i", 0.2315, 0.3488, 0.9319], ["C", "2i", 0.2994, 0.3677, 0.4616], ["C", "2i", 0.307, 0.2757, 0.5909], ["C", "2i", 0.3258, 0.47, 0.8837], ["C", "2i", 0.3303, 0.6928, 0.1737], ["C", "2i", 0.3583, 0.2084, 0.9261], ["C", "2i", 0.3943, 0.6856, 0.8207], ["C", "2i", 0.428, 0.812, 0.1265], ["C", "2i", 0.4574, 0.5529, 0.1669], ["H", "2i", -0.0182, 0.8939, 0.8168], ["H", "2i", 0.0265, 0.812, 0.6406], ["H", "2i", 0.0663, 0.3634, 0.9733], ["H", "2i", 0.0891, 0.4844, 0.2493], ["H", "2i", 0.1146, 0.6455, 0.5853], ["H", "2i", 0.0726, 0.0561, 0.8276], ["H", "2i", 0.1286, 0.857, 0.4153], ["H", "2i", 0.1193, 0.8944, 0.9501], ["H", "2i", 0.1516, 0.3164, 0.1959], ["H", "2i", 0.1515, 0.057, 0.5537], ["H", "2i", 0.1657, 0.7086, 0.2154], ["H", "2i", 0.1867, 0.4774, 0.4587], ["H", "2i", 0.2912, 0.1116, 0.9631], ["H", "2i", 0.3472, 0.3356, 0.6558], ["H", "2i", 0.3387, 0.9236, 0.1319], ["H", "2i", 0.4322, 0.1713, 0.5954], ["H", "2i", 0.4642, 0.386, 0.4326], ["O", "2i", 0.0982, 0.2425, 0.6303], ["N", "2i", 0.2296, 0.2894, 0.3779], ["N", "2i", 0.2372, 0.6203, 0.8742], ["N", "2i", 0.4163, 0.4124, 0.2054], ["S", "2i", 0.3713, 0.8763, 0.7768]], "relaxed_in": "r²SCAN+rVV10", "starting_structure": "a measured one from the Crystallography Open Database"}, "ground_state": {"method": "r²SCAN+rVV10", "program": "dft", "energy_above_hull_meV_per_atom": 192, "band_gap_eV": 3.47, "magnetic_order": "none"}, "notes_on_the_results": {"notes": ["The conduction bands are as low at the zone-boundary point k = (0.5, 0.5, 0), to within 0.01 eV.", "Spin–orbit coupling doesn't change the gap in r²SCAN on this structure, and so is taken not to change HSE06's.", "The remaining notes are on the crystal's structure and ground state.", "Its volume ends 7% smaller than in the measured structure from which it began. The calculation leaves out thermal and zero-point expansion."]}, "run_times": {"this_property": ["HSE06 single point with band energies (70 atoms, 12 k-points, bands at 8 k-points): 44 s on 32 vCPUs (Intel Xeon).", "r²SCAN single point, 2 runs (70 atoms): 10 s (24 k-points) and 47 s (72 k-points) on 16 vCPUs (Intel Xeon).", "r²SCAN single point with band energies, 3 runs (70 atoms, 24 k-points): from 20 s (bands at 15 k-points) to 41 s (bands at 67 k-points) on 16 vCPUs (Intel Xeon), summing to 98 s.", "r²SCAN+SOC single point with band energies (70 atoms, 24 k-points, with a search for the band edges over many further k-points): 20 s on 16 vCPUs (AMD EPYC).", "Together these used 70 vCPU-minutes.", "Of these, the runs added for a study of the band edges with spin–orbit coupling (methods run: r²SCAN, r²SCAN+SOC) used 47 vCPU-minutes.", "A calculation may also rest on runs that weren't added for it."]}}